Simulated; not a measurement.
{"material": "amorphous As₃₆Se₆₄", "family": "infrared chalcogenide glasses", "design": {"base": "Se", "second": "As", "second_percent": 36, "third": null, "third_percent": 0, "fourth": null, "fourth_percent": 0}, "nominal_atomic_percent": {"As": 36.0, "Se": 64.0}, "method": "One cell of this glass, which learned potentials quenched from the melt and DFT then relaxed. One cell's values scatter about the glass's. The melts were cooled under a load, which was chosen to bring six trial glasses near their measured densities. So fast a quench leaves more disorder than a real glass has, and the composition may really crystallise or unmix. VASP then calculated the cells in r²SCAN+rVV10 at one k-point, without spin. A cell counts as relaxed if no force is over 0.15 eV/Å. A learned potential proposes how the ions follow a strain or a field, and directions in which it slides are pinned. That can leave one cell's modulus a fifth too high. The moduli are Voigt's averages, an upper bound. Neighbours are counted within 0.4 Å of the sum of their covalent radii but not across four-membered rings, and their means are over the atoms. The mean bond length averages each kind of bond's median. The formation energy is from the elements' crystals and molecules, whose runs had their own cutoff and k-meshes, with no correction. The electrons' responses are plain r²SCAN's. The spectrum is of independent electrons on a finer mesh, with the empty bands raised by HSE06's shift. Tauc's line is fitted where α is 100,000 to 400,000 per cm. The index is at 1550 nm, from that spectrum alone. The index leaves out the defects' absorption, below the Tauc gap or under 0.25 eV in r²SCAN. A nearly gapless cell's index can be a fifth from the others'.", "check_against_measurements": {"summary": "Against measurements on chalcogenide films and glasses, this method's mean error, and its root-mean-square error in a change, were: density 3% low and 4% (32 cases, and 1 with no value); Young's modulus 14% low and 20% (32 cases); index 7% high and 11% (18 cases); dielectric constant κ 4% high and 24% (8 cases, and 2 with no value); Tauc gap 22% low and 29% (27 cases). Over amorphous materials of all sorts, they were 1% high and 2% for 50 bond lengths, and 1% high and 13% for 53 coordination numbers. Between like materials the Tauc gap did no better than predicting no change. There were too few cases to judge dielectric constant κ. No formation energy or thermal conductivity was compared.", "properties": {"density": {"bar": "met", "least_change_taken_as_resolved": "10%"}, "Young's modulus": {"bar": "missed, with an error in a change of 20%, against a bar of 13% and 44% for predicting no change", "least_change_taken_as_resolved": "22%"}, "refractive index": {"bar": "missed, with an error in a change of 11%, against a bar of 3.5% and 22% for predicting no change", "least_change_taken_as_resolved": "13%"}, "mean bond length": {"bar": "missed, with an error in a change of 2.7% among films, against a bar of 2% and 22% for predicting no change", "least_change_taken_as_resolved": "4%"}, "mean coordination number": {"bar": "missed, with an error in a change of 13% (15% among films), against a bar of 10% and 69% for predicting no change", "least_change_taken_as_resolved": "17%"}}, "failed": {"Tauc gap, between like materials": "an error in a change of 29%, against a bar of 9% and 24% for predicting no change"}}, "atoms_in_the_cell": {"As": 36, "Se": 64}, "density_g_per_cm3": 4.216, "youngs_modulus_gpa": 8.75, "mean_coordination": 2.36, "mean_bond_length_angstrom": 2.418, "formation_energy_ev_per_atom": -0.024, "bulk_modulus_gpa": 10.381, "shear_modulus_gpa": 3.218, "failures": [], "structure_from_the_learned_potential": {"cubic_cell_side_angstrom": 14.323, "positions_angstrom": {"As": [[4.496, 3.983, 7.059], [13.75, 5.43, 11.385], [3.644, 3.419, 2.724], [6.217, 10.666, 5.234], [6.138, 2.687, 10.195], [1.499, 2.69, 11.091], [12.754, 2.643, 3.074], [6.523, 2.264, 13.715], [9.552, 9.784, 4.412], [3.703, 8.368, 5.727], [12.455, 13.844, 0.253], [0.349, 13.745, 7.27], [12.825, 10.75, 7.578], [4.577, 8.858, 9.824], [9.067, 0.102, 5.306], [8.364, 5.409, 12.361], [5.162, 0.215, 2.04], [6.677, 9.808, 12.756], [9.217, 7.973, 0.713], [13.219, 4.498, 0.411], [3.608, 12.947, 6.776], [10.497, 8.328, 9.479], [1.652, 13.253, 0.398], [6.505, 2.356, 4.532], [3.101, 5.588, 9.761], [0.215, 9.677, 0.376], [9.823, 12.825, 10.431], [1.366, 7.695, 3.219], [7.578, 0.201, 8.836], [9.997, 12.277, 2.539], [12.191, 7.481, 3.424], [4.725, 11.214, 1.41], [13.039, 14.123, 5.458], [0.341, 2.676, 5.913], [9.286, 12.227, 13.842], [6.093, 8.038, 1.99]], "Se": [[3.55, 6.04, 5.08], [2.258, 11.453, 9.945], [1.808, 7.036, 8.272], [6.83, 8.613, 10.676], [9.063, 5.225, 8.586], [0.83, 13.521, 12.439], [3.449, 1.565, 1.111], [8.545, 3.004, 12.597], [11.622, 11.698, 13.787], [10.772, 7.958, 5.341], [12.465, 7.341, 8.456], [5.543, 13.101, 0.111], [6.774, 3.876, 6.371], [0.123, 3.417, 9.394], [14.075, 1.231, 12.026], [9.278, 14.143, 12.395], [6.04, 8.246, 5.359], [11.303, 8.827, 1.626], [4.173, 10.807, 11.147], [9.061, 10.232, 12.471], [3.185, 7.482, 11.238], [12.414, 1.853, 6.516], [13.793, 9.151, 9.083], [5.213, 5.842, 8.565], [5.418, 1.155, 11.872], [3.491, 2.237, 4.755], [2.986, 9.447, 3.634], [9.977, 0.363, 8.858], [6.976, 14.255, 6.513], [12.72, 7.404, 12.652], [3.11, 13.468, 9.112], [14.186, 2.418, 1.151], [10.571, 10.496, 8.374], [1.378, 4.717, 12.631], [1.502, 11.885, 6.239], [6.049, 3.88, 2.692], [8.75, 7.525, 8.004], [14.211, 9.184, 12.371], [6.932, 10.314, 2.056], [4.944, 11.023, 7.301], [11.267, 4.092, 1.82], [13.88, 9.168, 3.798], [0.658, 0.794, 4.39], [6.254, 7.698, 13.874], [14.035, 12.9, 1.8], [8.968, 2.331, 4.371], [1.398, 7.63, 0.821], [2.121, 10.995, 13.985], [10.137, 5.274, 10.638], [12.279, 3.916, 12.559], [7.593, 12.267, 9.675], [10.1, 6.028, 13.956], [10.768, 0.128, 1.891], [7.996, 13.165, 3.536], [13.359, 12.624, 8.97], [8.15, 6.979, 2.63], [1.535, 5.769, 6.354], [4.248, 2.206, 8.793], [5.26, 4.287, 13.657], [13.942, 4.347, 4.321], [11.249, 11.536, 4.473], [8.349, 10.596, 6.373], [3.961, 12.716, 3.15], [5.455, 4.798, 11.324]]}}, "structure_relaxed_by_dft": {"cubic_cell_side_angstrom": 14.507, "positions_angstrom": {"As": [[4.666, 4.219, 7.449], [0.053, 4.781, 11.531], [3.662, 3.479, 2.726], [6.202, 10.675, 5.171], [6.437, 2.991, 10.541], [1.558, 1.817, 11.346], [13.045, 2.54, 3.094], [6.912, 2.472, 14.053], [9.606, 9.925, 4.45], [3.583, 8.441, 5.415], [12.619, 13.963, 0.496], [0.389, 13.876, 7.218], [13.041, 10.918, 7.773], [4.424, 9.306, 10.044], [9.069, 0.194, 5.381], [8.461, 5.567, 12.607], [5.107, 0.096, 2.265], [6.757, 10.268, 12.797], [9.611, 8.354, 0.598], [13.587, 4.195, 0.318], [3.722, 12.978, 6.519], [10.553, 8.67, 9.521], [1.527, 13.027, 0.367], [6.49, 2.53, 4.705], [3.154, 5.92, 9.949], [14.356, 9.671, 0.61], [9.975, 13.115, 10.499], [1.276, 7.422, 3.025], [7.724, 0.418, 8.951], [10.023, 12.465, 2.655], [12.176, 7.468, 3.504], [4.852, 11.37, 1.135], [13.261, 14.291, 5.436], [0.611, 2.654, 5.832], [9.369, 12.605, 13.984], [6.278, 8.119, 1.68]], "Se": [[3.395, 6.046, 5.233], [2.391, 12.215, 9.97], [1.819, 7.268, 8.442], [6.759, 9.121, 10.668], [9.127, 5.486, 8.76], [0.454, 13.134, 12.702], [3.637, 1.57, 1.13], [8.875, 3.206, 12.805], [11.655, 11.897, 14.177], [10.789, 8.063, 5.399], [12.581, 7.595, 8.69], [5.748, 13.422, 0.231], [6.888, 4.003, 6.609], [0.376, 3.209, 9.736], [14.085, 0.775, 12.234], [9.609, 14.486, 12.521], [5.946, 8.25, 5.201], [11.486, 9.134, 1.877], [4.061, 11.293, 11.329], [9.134, 10.684, 12.484], [3.228, 7.76, 11.491], [12.828, 1.822, 6.602], [13.786, 9.418, 9.5], [5.326, 6.136, 8.841], [5.688, 1.472, 12.214], [3.477, 2.425, 4.809], [2.963, 9.15, 3.143], [10.125, 0.453, 8.889], [7.022, 0.04, 6.641], [12.664, 7.063, 12.825], [3.521, 13.881, 8.785], [14.505, 2.141, 1.203], [10.673, 10.782, 8.285], [1.821, 3.768, 12.838], [1.546, 11.93, 6.328], [6.044, 4.064, 2.871], [8.777, 7.779, 8.122], [13.201, 9.275, 12.935], [6.985, 10.412, 1.958], [4.961, 11.041, 7.219], [11.619, 3.938, 1.695], [14.094, 8.846, 4.024], [0.769, 0.707, 4.381], [6.467, 8.068, 13.748], [14.188, 12.823, 1.951], [8.916, 2.413, 4.404], [0.774, 7.475, 0.674], [1.812, 10.717, 14.138], [10.177, 5.645, 10.819], [12.642, 3.706, 12.631], [7.694, 12.671, 9.835], [10.626, 6.338, 14.116], [10.92, 0.115, 2.102], [8.026, 13.385, 3.646], [13.563, 12.896, 9.016], [8.41, 7.066, 2.213], [1.427, 5.913, 6.584], [4.456, 2.574, 9.272], [5.75, 4.582, 14.07], [14.277, 4.301, 4.263], [11.257, 11.72, 4.601], [8.296, 10.594, 6.375], [3.804, 12.596, 2.953], [5.817, 5.142, 11.723]]}}, "run_times": ["melt and quench on a learned NEP in LAMMPS, and an anneal on PET-MAD-S 1.6, 6 runs (100 atoms): 827 to 885 s each on 4 vCPUs (AMD EPYC, Intel Xeon).", "r²SCAN+rVV10 relaxation in VASP, 6 runs (100 atoms): 486 to 1,568 s each on 16 vCPUs (AMD EPYC).", "r²SCAN response to a field in VASP, 4 runs (100 atoms): 965 to 2,061 s each on 16 vCPUs (AMD EPYC).", "r²SCAN+rVV10 force constants in VASP, 4 runs (100 atoms): 371 to 847 s each on 16 vCPUs (AMD EPYC, Intel Xeon).", "r²SCAN+rVV10 elastic constants in VASP, 6 runs (100 atoms): 605 to 753 s each on 16 vCPUs (AMD EPYC, Intel Xeon).", "HSE06 levels in VASP, 4 runs (100 atoms): 133 to 297 s each on 16 vCPUs (AMD EPYC).", "r²SCAN optical spectrum in VASP, 4 runs (100 atoms): 310 to 749 s each on 16 vCPUs (AMD EPYC, Intel Xeon)."]}